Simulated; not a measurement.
{"formula": "AgInAlSe4", "space_group": "I-4", "property": "plasma frequency and Fermi velocity", "method": {"name": "r²SCAN+rVV10", "program": "The DFT code and BoltzTraP2 26.3.1", "known_error": "In our tests on 28 metals, its plasma frequencies missed the measured ones by 13% in the median and were mostly too high, most of all in the magnets Fe and FeSn, at 1.7 and 2.6 times the measured."}, "notes": ["BoltzTraP2 interpolated the bands from 456 irreducible k-points. The sums over the Fermi surface are at 300 K, without spin–orbit coupling. The plasma frequency is Drude's, unscreened. All electrons are taken to have one mean free path λ, which isn't calculated. Correlations that make electrons heavier are left out.", "These are the figures of the magnetic order that is given, and can change much with that order."], "caution": "The crystal's structure or ground state is in some doubt; see the notes after the results.", "values": {"plasma_frequency_eV": 1.91, "rms_fermi_velocity_1e5_m_per_s": 1.98, "resistivity_times_mean_free_path_1e-16_ohm_m2": 29.1, "lowest_plasma_frequency_eV": 1.88, "highest_plasma_frequency_eV": 1.98, "resistivity_times_mean_free_path_along_best_axis_1e-16_ohm_m2": 27.0, "resistivity_times_mean_free_path_along_worst_axis_1e-16_ohm_m2": 30.4, "spin_polarisation_of_current_percent": -25}, "structure": {"cell": {"a": 5.693, "c": 11.279}, "sites": [["Ag", "2a", 0, 0, 0], ["In", "2b", 0, 0, 0.5], ["Al", "2c", 0, 0.5, 0.25], ["Se", "8g", 0.2398, 0.2585, 0.8551]], "relaxed_in": "r²SCAN+rVV10", "starting_structure": "a calculated one from the Alexandria database"}, "ground_state": {"method": "r²SCAN+rVV10", "program": "dft", "energy_above_hull_meV_per_atom": 104, "magnetic_order": "ferromagnetic", "kind_of_order_is_decided_in_this_method": false}, "notes_on_the_results": {"notes": ["The plasma frequency is 1.88 eV in the ab plane and 1.98 along c, with a root mean square of 1.91.", "The resistivity times λ is 30.4 × 10⁻¹⁶ Ω m² in the ab plane and 27.0 along c, with a harmonic mean of 29.1.", "The mean plasma frequency is 1.17 eV for the majority spin and 1.51 eV for the minority spin, which add in squares. In these sums the two spins have 0.35 and 0.58 states per eV and atom, with root-mean-square velocities of 1.97 and 1.99 × 10⁵ m/s. With one relaxation time, the current's spin polarisation is 25%, in favour of the minority spin.", "The remaining notes are on the crystal's structure and ground state.", "The magnetic order is undecided, since no order with opposed spins was tried. DFT often gives a metal weak moments that the real one lacks, so this one's may not be real."]}, "run_times": {"this_property": ["r²SCAN+rVV10 single point with band energies, 5 runs (7 atoms, 432 k-points, spin-polarised): from 20 s (bands at 67 k-points) to 46 s (bands at 320 k-points) on 16 vCPUs (AMD EPYC), summing to 2.9 min.", "BoltzTraP2, band interpolation and Boltzmann transport, 3 runs (7 atoms, 6 bands): from 3 s (67 irreducible k-points) to 4 s (456 irreducible k-points) on 4 vCPUs (Intel Xeon), summing to 10 s.", "Together these used 46 vCPU-minutes."]}}